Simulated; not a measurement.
{"formula": "MgZrPtZn", "space_group": "F-43m", "property": "Bader charges", "method": {"name": "r²SCAN, with Bader's analysis of the density", "program": "our DFT code", "known_error": "In our tests on over 100 crystals, our DFT code's and VASP's mean charges of an element differed by 0.01 e in the median, and by about 0.3 e at most, in perchlorates, where our DFT code's match a calculation with all the electrons."}, "notes": ["A Bader charge is not an oxidation state: in a salt it's usually smaller, and in an alloy it also counts how the atoms share the space.", "Our own script averages the atoms' charges, and gives any maximum of the density on a bond between two like atoms of a non-metal or metalloid to those atoms.", "Electrons between the atoms, as in an electride, count as an atom's unless the density has a maximum there.", "The values leave out spin–orbit coupling."], "structure": {"cell": {"a": 6.502}, "sites": [["Mg", "4a", 0, 0, 0], ["Zr", "4b", 0.5, 0.5, 0.5], ["Pt", "4c", 0.25, 0.25, 0.25], ["Zn", "4d", 0.75, 0.75, 0.75]], "relaxed_in": "r²SCAN", "starting_structure": "a calculated one from the Open Quantum Materials Database"}, "values": {"mean_charges_e": {"Mg": 1.59, "Zr": 1.55, "Pt": -2.47, "Zn": -0.68}, "mean_basin_volumes_Å3": {"Mg": 5.5, "Zr": 14.2, "Pt": 30.1, "Zn": 18.9}}, "ground_state": {"method": "r²SCAN", "program": "our DFT code", "energy_above_hull_meV_per_atom": 7, "magnetic_order": "none"}, "run_times": {"this_property": ["Our DFT code, r²SCAN single point with Bader charges (4 atoms, 15×15×15 k-mesh): 10 s on 4 vCPUs (AMD EPYC)."]}}